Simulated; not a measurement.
{"formula": "CsCdZnCl5", "space_group": "C2/c", "property": "effective masses", "method": {"name": "r²SCAN+rVV10 without spin–orbit coupling or phonons, as the bare bands' conductivity masses, averaged over each edge's carriers at 300 K", "program": "The DFT code and BoltzTraP2 26.3.1", "known_error": "We have no test on bands as narrow as its holes', whose masses depend strongly on the functional, and whose real carriers often hop as small polarons, while in our tests the electrons' masses of 12 semiconductors were 8% off HSE06's."}, "notes": ["A carrier's mass is the harmonic mean over directions.", "The distance to the next band is the least at one k-point, among the states within 0.1 eV of the edge.", "Coordinates of k are in the reciprocal axes of the conventional cell.", "The remaining notes are on the crystal's structure and ground state.", "The gap of a halide in r²SCAN+rVV10 is typically 25 to 35% too narrow, by our tests."], "caution": "Some of these results are doubtful; see the notes after them.", "values": {"electron_mass_mₑ": 0.47, "electron_masses_by_direction_mₑ": {"along c": 0.43, "along b": 0.46, "normal to the bc plane": 0.54}, "electron_density_of_states_mass_mₑ": 0.46, "effective_density_of_conduction_states_at_300_K_per_cm3": 7.9e+18, "conduction_bottom_at": "Γ", "distance_to_the_next_conduction_band_eV": 1.66, "hole_mass_mₑ": 4.2, "hole_masses_by_direction_mₑ": {"at 3° from c": 1.9, "at 3° from the normal to the bc plane": 8.2, "along b": 18}, "hole_density_of_states_mass_mₑ": 8.2, "effective_density_of_valence_states_at_300_K_per_cm3": 5.8e+20, "valence_top_at": "near k = (0.49, 0, −0.08)", "distance_to_the_next_valence_band_eV": 0.01}, "structure": {"cell": {"a": 8.949, "b": 12.071, "c": 9.259, "beta": 112.49}, "sites": [["Cs", "4e", 0, 0.3539, 0.25], ["Cd", "4a", 0, 0, 0], ["Zn", "4e", 0, 0.6929, 0.25], ["Cl", "4e", 0, 0.0753, 0.25], ["Cl", "8f", 0.1065, 0.2021, 0.6099], ["Cl", "8f", 0.1904, 0.4124, 0.9361]], "relaxed_in": "r²SCAN+rVV10", "starting_structure": "a calculated one from the Alexandria database"}, "ground_state": {"method": "r²SCAN+rVV10", "program": "dft", "energy_above_hull_meV_per_atom": 36, "magnetic_order": "none"}, "notes_on_the_results": {"notes": ["HSE06 puts the valence top at zone-boundary point k = (0, 1, 0), so the holes' masses may differ from these."]}, "run_times": {"this_property": ["r²SCAN+rVV10 single point with band energies, 5 runs (16 atoms, 3×3×3 k-mesh): from 14 s (bands at 39 k-points) to 47 s (bands at 320 k-points) on 16 vCPUs (Intel Xeon), summing to 2.3 min.", "r²SCAN+rVV10 single point with band energies (16 atoms, 3×3×3 k-mesh, bands at 1 k-point): 17 s on 4 vCPUs (Intel Xeon).", "BoltzTraP2, band interpolation and Boltzmann transport (16 atoms, 11 bands, 500 irreducible k-points): 5 s on 4 vCPUs (Intel Xeon).", "Together these used 38 vCPU-minutes."]}}